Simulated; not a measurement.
{"formula": "La2RuAg", "space_group": "Fm-3m", "property": "Bader charges", "method": {"name": "r²SCAN, with Bader's analysis of the density", "program": "our DFT code", "known_error": "In our tests on over 100 crystals, our DFT code's and VASP's mean charges of an element differed by 0.01 e in the median, and by about 0.3 e at most, in perchlorates, where our DFT code's match a calculation with all the electrons."}, "notes": ["A Bader charge is not an oxidation state: in a salt it's usually smaller, and in an alloy it also counts how the atoms share the space.", "Our own script averages the atoms' charges, and gives any maximum of the density on a bond between two like atoms of a non-metal or metalloid to those atoms.", "Electrons between the atoms, as in an electride, count as an atom's unless the density has a maximum there."], "values": {"mean_charges_e": {"La": 1.26, "Ru": -1.59, "Ag": -0.94}, "mean_basin_volumes_Å3": {"La": 22.4, "Ru": 29.0, "Ag": 24.8}}, "structure": {"cell": {"a": 7.334}, "sites": [["La", "8c", 0.25, 0.25, 0.25], ["Ru", "4a", 0, 0, 0], ["Ag", "4b", 0.5, 0.5, 0.5]], "relaxed_in": "r²SCAN", "starting_structure": "a calculated one from the Alexandria database"}, "ground_state": {"method": "r²SCAN", "program": "our DFT code", "energy_above_hull_meV_per_atom": 98, "magnetic_order": "none"}, "run_times": {"this_property": ["Our DFT code, r²SCAN single point with Bader charges (4 atoms, 13×13×13 k-mesh): 16 s on 4 vCPUs (Intel Xeon)."]}}